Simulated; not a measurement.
{"formula": "VO", "space_group": "R-3m", "property": "relaxed structure and ground state", "method": {"name": "rev-vdW-DF2", "program": "VASP 6.6.1", "in_general": "The crystal is relaxed with density functional theory in VASP, a plane-wave PAW code, using rev-vdW-DF2, a nonlocal van der Waals functional, with spin. DFT starts from a learned potential's guess (PET-MAD or PET-OMat) where that lies near the starting structure, and from the starting structure too where the guess goes far. A few collinear magnetic orders are tried wherever a moment survives, and the relaxation keeps the starting symmetry unless such an order lowers it. All this is at 0 K, for perfectly ordered crystals, without zero-point energy, spin–orbit coupling or a Hubbard U. VASP gives the energies, forces and stresses, and our own optimiser moves the atoms and the cell, with the stress corrected for the finite cutoff.", "caveats": ["This functional's exchange is a GGA's, which makes a magnetic insulator's gap far too narrow, or closes it. In our test rev-vdW-DF2 gave NiCl₂ 1.0 eV, where HSE06 gave 4.2.", "Real VO has many of both its V and its O sites empty. This is the ideal structure, with none empty."]}, "notes": ["This functional's exchange is a GGA's, which makes a magnetic insulator's gap far too narrow, or closes it. In our test rev-vdW-DF2 gave NiCl₂ 1.0 eV, where HSE06 gave 4.2."], "values": {"volume_Å3_per_atom": 9.35, "density_g_per_cm3": 5.94, "formation_energy_eV_per_atom": -1.819, "band_gap_eV": 0.64, "least_direct_gap_eV": 0.64, "magnetic_order": "antiferromagnetic", "net_spin_moment_μB_per_formula_unit": 0.0, "largest_atomic_spin_moment_μB": 1.73}, "structure": {"cell": {"a": 3.173, "c": 6.436}, "sites": [["V", "3a", 0, 0, 0], ["O", "3b", 0, 0, 0.5]], "relaxed_in": "rev-vdW-DF2", "starting_structure": "a calculated one from the Materials Project", "before_relaxation": {"space_group": "Fm-3m", "cell": {"a": 4.419}, "sites": [["V", "4a", 0, 0, 0], ["O", "4b", 0.5, 0.5, 0.5]]}}, "notes_on_the_results": {"notes": ["Relaxed VO: space group R-3m, 2 atoms in the primitive cell, 9.35 Å³ per atom, 5.94 g/cm³", "The crystal began in space group Fm-3m with 2 atoms in the primitive cell, and lost some of that symmetry.", "Neighbours: V has 6 O at 2.12 Å and 6 V at 2.82 Å [VO₆ octahedron, angles 83 to 97°]. O has 6 V at 2.12 Å.", "Formation energy: −1.819 eV per atom, from bcc V (space group Im-3m) and O₂ molecules.", "Magnetism: antiferromagnetic, with no net moment. Spins are opposed in all of the V–V pairs at 2.82 Å and in none at 3.17 Å. The spins form alternating (001) layers, 2.1 Å apart. In the usual cubic axes of the undistorted crystal, they are (111) layers. The pairs that O bridges at over 140° are V–O–V at 4.25 Å (180°), all opposed. The moments within atomic spheres, whose radii are about 0.4 of each atom's shortest bond and so grow with it, are V ±1.73 μB.", "This is the lowest state found from ten collinear starts. On one structure from earlier in the search, far from the final one, rougher runs with fewer k-points give the states these energies in meV per V, by the share of V–V pairs that are opposed: 2/3 at 3.00 Å and 1/3 at 4.25 Å, −299; 2/3 at 3.00 Å and none at 4.25 Å, −280; this order (half at 3.00 Å and all at 4.25 Å), −150; parallel (1.3 μB on V), 0. With each relaxed and with the full k-points, this state lies 382 meV per V below parallel spins. The order that is lowest in the list ends 93 meV per V above this one.", "This order ends lower than in the list, after a relaxation that strains the crystal by up to 13.3%.", "Band gap (rev-vdW-DF2): 0.64 eV, direct. That is in the zone of the magnetic cell, which is twice as large as the crystal's primitive cell and folds its bands."]}, "run_times": {"this_calculation": ["The learned potential PET-OMat, first guess at the structure, which DFT may not use (2 atoms): 6 s on 4 vCPUs (AMD EPYC).", "VASP, rev-vdW-DF2 single point, 18 runs: from 9 s (2 atoms, 9×9×9 k-mesh, light settings) to 2.2 min (2 atoms, 18×18×18 k-mesh, spin-polarised) on 16 vCPUs, summing to 12 min.", "The learned potential PET-OMat, finite-difference Hessian to precondition DFT's relaxation, 16 runs: from 6 s (2 atoms) to 12 s (4 atoms) on 4 vCPUs, summing to 2.4 min.", "VASP, rev-vdW-DF2 relaxation, 17 runs: from 46 s (2 atoms, 18×18×18 k-mesh, 3 steps) to 11 min (2 atoms, 18×18×18 k-mesh, spin-polarised, 4 steps) on 16 vCPUs, summing to 48 min.", "VASP, rev-vdW-DF2 single point with band energies (4 atoms, 675 k-points, bands at 420 k-points, spin-polarised): 1.8 min on 16 vCPUs (AMD EPYC).", "Together these used 17 vCPU-hours."]}}